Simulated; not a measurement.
{"formula": "Ca2Cd2As3", "space_group": "C2/m", "property": "effective masses", "method": {"name": "r²SCAN without spin–orbit coupling or phonons, as the bare bands' conductivity masses, averaged over each edge's carriers at 300 K", "program": "The DFT code and BoltzTraP2 26.3.1", "known_error": "In our tests against HSE06 with spin–orbit coupling, r²SCAN's mean masses were 8% off for the electrons of 12 semiconductors and 13% off for the holes of nine, which were mostly too light."}, "notes": ["A carrier's mass is the harmonic mean over directions.", "The distance to the next band is the least at one k-point, among the states within 0.1 eV of the edge.", "Coordinates of k are in the reciprocal axes of the conventional cell."], "values": {"electron_mass_mₑ": 0.22, "electron_masses_by_direction_mₑ": {"at 11° from a": 0.37, "across that direction": 0.19}, "electron_density_of_states_mass_mₑ": 0.34, "effective_density_of_conduction_states_at_300_K_per_cm3": 4.9e+18, "conduction_bottom_at": "near k = (0.22, 0.01, 0.2)", "distance_to_the_next_conduction_band_eV": 0.51, "hole_mass_mₑ": 0.35, "hole_masses_by_direction_mₑ": {"along b": 0.15, "at 11° from c": 0.7, "at 11° from the normal to the bc plane": 2.9}, "hole_density_of_states_mass_mₑ": 0.91, "effective_density_of_valence_states_at_300_K_per_cm3": 2.2e+19, "valence_top_at": "near k = (0.6, 0, 0.04)", "distance_to_the_next_valence_band_eV": 0.23}, "structure": {"cell": {"a": 15.975, "b": 4.372, "c": 11.996, "beta": 125.96}, "sites": [["Ca", "4i", 0.112, 0, 0.4593], ["Ca", "4i", 0.2324, 0, 0.8272], ["Cd", "4i", 0.0885, 0, 0.1587], ["Cd", "4i", 0.4501, 0, 0.1869], ["As", "4i", 0.1337, 0, 0.9766], ["As", "4i", 0.3396, 0, 0.6792], ["As", "4i", 0.4144, 0, 0.384]], "relaxed_in": "r²SCAN", "starting_structure": "a calculated one, made by putting other elements into a structure from the Materials Project or the Crystallography Open Database and relaxing it with the learned potential PET-OMat"}, "ground_state": {"method": "r²SCAN", "program": "dft", "energy_above_hull_meV_per_atom": 23, "magnetic_order": "none"}, "notes_on_the_results": {"notes": ["The remaining notes are on the crystal's structure and ground state.", "At its size, the gap in r²SCAN is typically 20 to 40% too narrow, by our tests, and can be under half the real one."]}, "run_times": {"this_property": ["r²SCAN single point with band energies, 6 runs (14 atoms, 81 k-points): from 11 s (bands at 243 k-points) to 28 s (bands at 320 k-points) on 16 vCPUs (AMD EPYC), summing to 96 s.", "r²SCAN single point with band energies (14 atoms, 81 k-points, bands at 2 k-points): 10 s on 4 vCPUs (AMD EPYC).", "BoltzTraP2, band interpolation and Boltzmann transport (14 atoms, 4 bands, 656 irreducible k-points): 25 s on 4 vCPUs (Intel Xeon).", "Together these used 28 vCPU-minutes."]}}